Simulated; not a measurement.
{"series": "Guests on Si's site in ZrSiO4 (I4_1/amd)", "what_changes": "the guest", "about": "These values are gathered from the members' own records, and the series may have further members that aren't given here. A pair of members is compared in the methods that have both. The methods disagree on it if two put it in opposite orders, each by more than any stated margin, and it's otherwise too close to tell if one is within that margin. Signs are counted likewise. A percentage is null where the mean size is within the margin. Agreement between methods doesn't show that they're right.", "quantities": [{"quantity": "the donor level, at which it stops being positive, in eV below the conduction-band bottom", "methods_and_checks": ["Each member is one guest atom in a supercell at one k-point, corrected for the cell's size, and usually by a larger cell in r²SCAN, which in narrow gaps has four. With VASP its structures were searched for in PBEsol and relaxed in r²SCAN, with rVV10 where that is named. The hybrids HSE06 and DD-RSH-CAM, in our DFT code, start mainly from those and from each other's, and r²SCAN's levels are set against HSE06's band edges, so the three aren't independent. Spin–orbit coupling is left out. Where an element has several sites, members may be on different ones. A value that isn't settled is left out, and the members' own records have further doubts. On 104 measured levels r²SCAN was 14% of the gap off on average, which passed our mark. It missed on 3d metals on a site and in Ge. On 105 measured levels HSE06 was 13% of the gap off on average, which passed our mark. It missed on 3d metals on a site, on interstitials and in Ge. On 98 measured levels DD-RSH-CAM was 16% of the gap off on average, which passed our mark. It missed on 3d metals on a site, on interstitials, in Ge, on single acceptors, on interstitial hydrogen and on 3d metals. The tests of the method as it's run here weren't blind: the calculation, and our rules for which values count, were refined after results on those cases had been seen, though nothing was fitted to them. In earlier blind tests against measurement, all three passed our mark on hydrogen and missed it on single donors, and r²SCAN passed it on 3d metals and missed it on single acceptors. A level in the gap is never negative, so the tally of signs says nothing here."], "members": [{"member": "Li", "r²SCAN": 4.71, "HSE06": 4.73, "DD-RSH-CAM": 5.51}, {"member": "Be", "r²SCAN": 5.54, "HSE06": 5.29, "DD-RSH-CAM": 6.02}, {"member": "B", "note": "It is (+1/−1) in HSE06. It is (+3/0) in DD-RSH-CAM. It isn't settled in r²SCAN. It was also given starting structures that our other runs suggested, which other members may have lacked.", "HSE06": 5.31, "DD-RSH-CAM": 5.85}, {"member": "C", "note": "It rests on a trapped carrier's orbital in r²SCAN.", "r²SCAN": 5.12, "HSE06": 5.14, "DD-RSH-CAM": 5.16}, {"member": "Na", "note": "In DD-RSH-CAM a state came from a start with a further trapped hole, which r²SCAN wasn't given.", "r²SCAN": 4.79, "HSE06": 4.81, "DD-RSH-CAM": 5.33}, {"member": "Al", "note": "It is (+3/0) in r²SCAN. It is (+3/−1) in HSE06 and DD-RSH-CAM. It rests on a trapped carrier's orbital in r²SCAN. In DD-RSH-CAM a state came from a start with a further trapped hole, which r²SCAN wasn't given. It was also given starting structures that our other runs suggested, which other members may have lacked.", "r²SCAN": 5.66, "HSE06": 5.49, "DD-RSH-CAM": 5.97}, {"member": "P", "note": "It is (+1/−1) in HSE06 and DD-RSH-CAM. It rests on a trapped carrier's orbital in r²SCAN. It was also given starting structures that our other runs suggested, which other members may have lacked.", "r²SCAN": 0.98, "HSE06": 0.82, "DD-RSH-CAM": 1.24}, {"member": "K", "r²SCAN": 4.23, "HSE06": 4.24, "DD-RSH-CAM": 5.02}, {"member": "Ti", "note": "It is (+2/0) in HSE06. It isn't settled in r²SCAN and DD-RSH-CAM. It has no larger supercell.", "HSE06": 6.31}, {"member": "V", "r²SCAN": 2.89, "HSE06": 3.27, "DD-RSH-CAM": 4.48}, {"member": "Cr", "r²SCAN": 4.06, "HSE06": 4.53, "DD-RSH-CAM": 6.07}, {"member": "Mn", "note": "It has no larger supercell.", "r²SCAN": 4.17, "HSE06": 4.68, "DD-RSH-CAM": 6.23}, {"member": "Fe", "note": "It isn't settled in DD-RSH-CAM.", "r²SCAN": 4.79, "HSE06": 5.31}, {"member": "Ni", "note": "It has no larger supercell.", "r²SCAN": 5.41, "HSE06": 5.97, "DD-RSH-CAM": 6.33}, {"member": "Cu", "r²SCAN": 5.65, "HSE06": 5.96, "DD-RSH-CAM": 6.18}, {"member": "Zn", "note": "None is counted, though there may be one, in r²SCAN. It isn't settled in HSE06 and DD-RSH-CAM."}, {"member": "Ga", "note": "It is (+3/0) in r²SCAN. It is (+3/−1) in HSE06 and DD-RSH-CAM. It rests on a trapped carrier's orbital in r²SCAN. In HSE06 and DD-RSH-CAM a state came from a start with a further trapped hole, which r²SCAN wasn't given. It was also given starting structures that our other runs suggested, which other members may have lacked.", "r²SCAN": 5.56, "HSE06": 5.42, "DD-RSH-CAM": 5.9}, {"member": "Ge", "note": "None is counted, though there may be one, in r²SCAN. It isn't settled in HSE06 and DD-RSH-CAM."}, {"member": "As", "note": "It is (+1/−1) in each method.", "r²SCAN": 2.21, "HSE06": 2.08, "DD-RSH-CAM": 2.4}, {"member": "Sr", "note": "None is counted, though there may be one, in r²SCAN. It isn't settled in HSE06 and DD-RSH-CAM."}, {"member": "Nb", "r²SCAN": 1.63, "HSE06": 1.7, "DD-RSH-CAM": 2.38}, {"member": "Mo", "r²SCAN": 2.64, "HSE06": 2.81, "DD-RSH-CAM": 3.66}, {"member": "Ru", "r²SCAN": 3.81, "HSE06": 4.04, "DD-RSH-CAM": 4.89}, {"member": "Rh", "r²SCAN": 4.49, "HSE06": 4.75, "DD-RSH-CAM": 5.63}, {"member": "Pd", "note": "It has no larger supercell.", "r²SCAN": 5.02, "HSE06": 5.38, "DD-RSH-CAM": 6.19}, {"member": "Ag", "note": "It is (+2/0) in r²SCAN. It is (+1/−1) in HSE06 and DD-RSH-CAM.", "r²SCAN": 5.15, "HSE06": 4.75, "DD-RSH-CAM": 5.25}, {"member": "Cd", "note": "It is (+1/−1) in r²SCAN. It is (+1/−2) in HSE06 and DD-RSH-CAM.", "r²SCAN": 4.61, "HSE06": 4.48, "DD-RSH-CAM": 5.05}, {"member": "Sb", "note": "It is (+1/−1) in HSE06 and DD-RSH-CAM.", "r²SCAN": 2.76, "HSE06": 2.59, "DD-RSH-CAM": 2.99}, {"member": "Ba", "r²SCAN": 5.01, "HSE06": 5.0, "DD-RSH-CAM": 5.41}, {"member": "La", "note": "It is (+1/−1) in HSE06. It isn't settled in r²SCAN.", "HSE06": 4.39, "DD-RSH-CAM": 4.91}, {"member": "Ce", "note": "It is (+2/0) in HSE06. It rests on a trapped carrier's orbital in r²SCAN.", "r²SCAN": 5.23, "HSE06": 5.28, "DD-RSH-CAM": 5.78}, {"member": "Gd", "note": "It isn't settled in r²SCAN. Its 4f electrons are held in the core.", "HSE06": 4.7, "DD-RSH-CAM": 5.28}, {"member": "Ta", "r²SCAN": 1.28, "HSE06": 1.24, "DD-RSH-CAM": 1.86}, {"member": "W", "r²SCAN": 2.08, "HSE06": 2.1, "DD-RSH-CAM": 2.87}, {"member": "Re", "r²SCAN": 2.65, "HSE06": 2.73, "DD-RSH-CAM": 3.51}, {"member": "Ir", "r²SCAN": 4.12, "HSE06": 4.27, "DD-RSH-CAM": 5.07}, {"member": "Pt", "r²SCAN": 4.64, "HSE06": 4.91, "DD-RSH-CAM": 5.68}, {"member": "Au", "r²SCAN": 5.09, "HSE06": 5.34, "DD-RSH-CAM": 6.34}, {"member": "Bi", "r²SCAN": 4.17, "HSE06": 3.86, "DD-RSH-CAM": 4.31}], "agreement": {"margin": 0.05, "all methods": {"on_each_member's_sign": {"agree": 35, "disagree": 0}, "on_each_pair's_order": {"agree": 479, "disagree": 78, "too_close_to_tell": 35}}, "DD-RSH-CAM against HSE06": {"on_each_member's_sign": {"agree": 34, "disagree": 0}, "on_each_pair's_order": {"agree": 486, "disagree": 43, "too_close_to_tell": 32}, "mean_difference": 0.667, "mean_absolute_difference_as_percent_of_the_mean_size": 16.0, "mean_absolute_difference_in_changes_between_members_as_percent_of_their_mean_size": 23.0}, "r²SCAN against HSE06": {"on_each_member's_sign": {"agree": 32, "disagree": 0}, "on_each_pair's_order": {"agree": 444, "disagree": 26, "too_close_to_tell": 26}, "mean_difference": -0.0881, "mean_absolute_difference_as_percent_of_the_mean_size": 5.0, "mean_absolute_difference_in_changes_between_members_as_percent_of_their_mean_size": 18.6}}}, {"quantity": "the acceptor level, at which it turns negative, in eV above the valence-band top", "methods_and_checks": ["Each member is one guest atom in a supercell at one k-point, corrected for the cell's size, and usually by a larger cell in r²SCAN, which in narrow gaps has four. With VASP its structures were searched for in PBEsol and relaxed in r²SCAN, with rVV10 where that is named. The hybrids HSE06 and DD-RSH-CAM, in our DFT code, start mainly from those and from each other's, and r²SCAN's levels are set against HSE06's band edges, so the three aren't independent. Spin–orbit coupling is left out. Where an element has several sites, members may be on different ones. A value that isn't settled is left out, and the members' own records have further doubts. On 104 measured levels r²SCAN was 14% of the gap off on average, which passed our mark. It missed on 3d metals on a site and in Ge. On 105 measured levels HSE06 was 13% of the gap off on average, which passed our mark. It missed on 3d metals on a site, on interstitials and in Ge. On 98 measured levels DD-RSH-CAM was 16% of the gap off on average, which passed our mark. It missed on 3d metals on a site, on interstitials, in Ge, on single acceptors, on interstitial hydrogen and on 3d metals. The tests of the method as it's run here weren't blind: the calculation, and our rules for which values count, were refined after results on those cases had been seen, though nothing was fitted to them. In earlier blind tests against measurement, all three passed our mark on hydrogen and missed it on single donors, and r²SCAN passed it on 3d metals and missed it on single acceptors. A level in the gap is never negative, so the tally of signs says nothing here."], "members": [{"member": "Li", "note": "It is (0/−2) in r²SCAN and DD-RSH-CAM. It is (0/−3) in HSE06. It rests on a trapped carrier's orbital in r²SCAN.", "r²SCAN": 2.12, "HSE06": 2.26, "DD-RSH-CAM": 3.25}, {"member": "Be", "note": "It isn't settled in r²SCAN.", "HSE06": 1.29, "DD-RSH-CAM": 2.58}, {"member": "B", "note": "It is (+1/−1) in HSE06. It rests on a trapped carrier's orbital in r²SCAN. It was also given starting structures that our other runs suggested, which other members may have lacked.", "r²SCAN": 1.45, "HSE06": 1.15, "DD-RSH-CAM": 2.46}, {"member": "C", "note": "It is (0/−2) in each method.", "r²SCAN": 5.42, "HSE06": 5.47, "DD-RSH-CAM": 6.53}, {"member": "Al", "note": "It is (+3/−1) in HSE06 and DD-RSH-CAM. It rests on a trapped carrier's orbital in r²SCAN. In DD-RSH-CAM a state came from a start with a further trapped hole, which r²SCAN wasn't given. It was also given starting structures that our other runs suggested, which other members may have lacked.", "r²SCAN": 1.02, "HSE06": 0.97, "DD-RSH-CAM": 2.03}, {"member": "P", "note": "It is (+1/−1) in HSE06 and DD-RSH-CAM. It isn't settled in r²SCAN. It was also given starting structures that our other runs suggested, which other members may have lacked.", "HSE06": 5.64, "DD-RSH-CAM": 6.76}, {"member": "K", "r²SCAN": 2.48, "HSE06": 2.28, "DD-RSH-CAM": 3.18}, {"member": "Ti", "note": "It has no larger supercell.", "r²SCAN": 5.57, "HSE06": 5.4, "DD-RSH-CAM": 6.06}, {"member": "V", "r²SCAN": 4.35, "HSE06": 4.12, "DD-RSH-CAM": 4.52}, {"member": "Cr", "r²SCAN": 4.21, "HSE06": 3.76, "DD-RSH-CAM": 4.08}, {"member": "Mn", "note": "It has no larger supercell.", "r²SCAN": 3.34, "HSE06": 2.92, "DD-RSH-CAM": 3.0}, {"member": "Fe", "note": "It isn't settled in DD-RSH-CAM.", "r²SCAN": 2.37, "HSE06": 1.81}, {"member": "Ni", "note": "It has no larger supercell.", "r²SCAN": 1.8, "HSE06": 1.16, "DD-RSH-CAM": 2.02}, {"member": "Cu", "r²SCAN": 1.67, "HSE06": 1.16, "DD-RSH-CAM": 2.43}, {"member": "Ga", "note": "It is (+3/−1) in HSE06 and DD-RSH-CAM. It rests on a trapped carrier's orbital in r²SCAN. In HSE06 and DD-RSH-CAM a state came from a start with a further trapped hole, which r²SCAN wasn't given. It was also given starting structures that our other runs suggested, which other members may have lacked.", "r²SCAN": 1.06, "HSE06": 1.04, "DD-RSH-CAM": 2.09}, {"member": "Ge", "note": "None is counted, though there may be one, in r²SCAN. It isn't settled in HSE06 and DD-RSH-CAM."}, {"member": "As", "note": "It is (+1/−1) in each method.", "r²SCAN": 4.24, "HSE06": 4.38, "DD-RSH-CAM": 5.59}, {"member": "Sr", "note": "It is (0/−2) in HSE06 and DD-RSH-CAM. It isn't settled in r²SCAN.", "HSE06": 2.52, "DD-RSH-CAM": 3.58}, {"member": "Y", "note": "It rests on a trapped carrier's orbital in r²SCAN. It isn't settled in HSE06 and DD-RSH-CAM. It was also given starting structures that our other runs suggested, which other members may have lacked.", "r²SCAN": 1.94}, {"member": "Nb", "r²SCAN": 5.62, "HSE06": 5.59, "DD-RSH-CAM": 6.44}, {"member": "Mo", "r²SCAN": 5.18, "HSE06": 5.0, "DD-RSH-CAM": 5.83}, {"member": "Ru", "r²SCAN": 3.82, "HSE06": 3.67, "DD-RSH-CAM": 4.43}, {"member": "Rh", "r²SCAN": 3.32, "HSE06": 3.15, "DD-RSH-CAM": 3.94}, {"member": "Pd", "note": "It has no larger supercell.", "r²SCAN": 2.38, "HSE06": 2.17, "DD-RSH-CAM": 2.78}, {"member": "Ag", "note": "It is (+1/−1) in HSE06 and DD-RSH-CAM.", "r²SCAN": 1.81, "HSE06": 1.71, "DD-RSH-CAM": 2.74}, {"member": "Cd", "note": "It is (+1/−1) in r²SCAN. It is (+1/−2) in HSE06 and DD-RSH-CAM.", "r²SCAN": 1.84, "HSE06": 1.98, "DD-RSH-CAM": 2.95}, {"member": "Sn", "note": "It is (0/−2) in each method.", "r²SCAN": 5.16, "HSE06": 5.31, "DD-RSH-CAM": 6.49}, {"member": "Sb", "note": "It is (+1/−1) in HSE06 and DD-RSH-CAM.", "r²SCAN": 3.78, "HSE06": 3.86, "DD-RSH-CAM": 5.01}, {"member": "Ba", "note": "It is (0/−2) in HSE06 and DD-RSH-CAM. It rests on a trapped carrier's orbital in r²SCAN.", "r²SCAN": 2.79, "HSE06": 2.97, "DD-RSH-CAM": 4.07}, {"member": "La", "note": "It is (+1/−1) in HSE06. It rests on a trapped carrier's orbital in r²SCAN.", "r²SCAN": 2.18, "HSE06": 2.07, "DD-RSH-CAM": 3.16}, {"member": "Ce", "r²SCAN": 4.76, "HSE06": 4.57, "DD-RSH-CAM": 5.52}, {"member": "Gd", "note": "It rests on a trapped carrier's orbital in r²SCAN. Its 4f electrons are held in the core.", "r²SCAN": 2.07, "HSE06": 1.79, "DD-RSH-CAM": 2.73}, {"member": "Er", "note": "It rests on a trapped carrier's orbital in r²SCAN. It isn't settled in HSE06 and DD-RSH-CAM. Its 4f electrons are held in the core. It was also given starting structures that our other runs suggested, which other members may have lacked.", "r²SCAN": 1.9}, {"member": "Ta", "note": "It is (0/−2) in r²SCAN and HSE06. It is (0/−3) in DD-RSH-CAM.", "r²SCAN": 5.86, "HSE06": 5.97, "DD-RSH-CAM": 7.11}, {"member": "W", "r²SCAN": 5.47, "HSE06": 5.43, "DD-RSH-CAM": 6.3}, {"member": "Re", "r²SCAN": 5.01, "HSE06": 5.08, "DD-RSH-CAM": 6.11}, {"member": "Ir", "r²SCAN": 3.87, "HSE06": 3.75, "DD-RSH-CAM": 4.62}, {"member": "Pt", "r²SCAN": 3.15, "HSE06": 3.09, "DD-RSH-CAM": 3.87}, {"member": "Au", "r²SCAN": 2.17, "HSE06": 1.93, "DD-RSH-CAM": 2.86}, {"member": "Pb", "note": "It is (0/−2) in HSE06 and DD-RSH-CAM.", "r²SCAN": 3.97, "HSE06": 4.13, "DD-RSH-CAM": 5.29}, {"member": "Bi", "r²SCAN": 2.82, "HSE06": 2.87, "DD-RSH-CAM": 3.99}], "agreement": {"margin": 0.05, "all methods": {"on_each_member's_sign": {"agree": 38, "disagree": 0}, "on_each_pair's_order": {"agree": 629, "disagree": 41, "too_close_to_tell": 30}}, "r²SCAN against HSE06": {"on_each_member's_sign": {"agree": 35, "disagree": 0}, "on_each_pair's_order": {"agree": 554, "disagree": 14, "too_close_to_tell": 27}, "mean_difference": 0.119, "mean_absolute_difference_as_percent_of_the_mean_size": 5.9, "mean_absolute_difference_in_changes_between_members_as_percent_of_their_mean_size": 13.6}, "DD-RSH-CAM against HSE06": {"on_each_member's_sign": {"agree": 37, "disagree": 0}, "on_each_pair's_order": {"agree": 625, "disagree": 18, "too_close_to_tell": 23}, "mean_difference": 0.94, "mean_absolute_difference_as_percent_of_the_mean_size": 28.6, "mean_absolute_difference_in_changes_between_members_as_percent_of_their_mean_size": 15.4}}}, {"quantity": "formation energy from the elements at 0 K, with the Fermi level in mid-gap, in eV", "methods_and_checks": ["The guest comes from its element at 0 K, and any atom that it replaces returns to its own, so no compound limits their chemical potentials. The Fermi level is in the middle of HSE06's gap, and each method has its own lowest charge there. The elements have r²SCAN's structures and magnetic orders in each method, but for weak moments and moves worth under 0.05 eV, and any change that r²SCAN found in a larger supercell is added in each. Unless it's noted otherwise, the r²SCAN and rev-vdW-DF2 values are VASP's, shifted by our DFT code's difference from it on single points in r²SCAN. The HSE06 value comes from the same code and supercells as its levels, with no dispersion forces. The rev-vdW-DF2 value comes from single points in VASP on r²SCAN's structures and spins, at each charge within 0.5 eV of the lowest in r²SCAN. HSE06's and rev-vdW-DF2's formation energies haven't been checked against measurements."], "members": [{"member": "Li", "r²SCAN": 6.23, "HSE06": 6.29, "rev-vdW-DF2": 5.79}, {"member": "Be", "r²SCAN": 2.78, "HSE06": 2.89, "rev-vdW-DF2": 2.34}, {"member": "B", "note": "It was also given starting structures that our other runs suggested, which other members may have lacked.", "r²SCAN": 2.38, "HSE06": 2.38, "rev-vdW-DF2": 1.93}, {"member": "C", "r²SCAN": 6.34, "HSE06": 6.16, "rev-vdW-DF2": 5.72}, {"member": "Na", "note": "In DD-RSH-CAM a state came from a start with a further trapped hole, which r²SCAN wasn't given.", "r²SCAN": 8.78, "rev-vdW-DF2": 8.51}, {"member": "Mg", "r²SCAN": 3.76, "HSE06": 3.83, "rev-vdW-DF2": 3.56}, {"member": "Al", "note": "In DD-RSH-CAM a state came from a start with a further trapped hole, which r²SCAN wasn't given. It was also given starting structures that our other runs suggested, which other members may have lacked.", "r²SCAN": 0.64, "HSE06": 0.69, "rev-vdW-DF2": 0.57}, {"member": "P", "note": "It was also given starting structures that our other runs suggested, which other members may have lacked.", "r²SCAN": 1.51, "HSE06": 1.33, "rev-vdW-DF2": 1.64}, {"member": "K", "r²SCAN": 10.98, "HSE06": 11.22, "rev-vdW-DF2": 10.32}, {"member": "Ca", "r²SCAN": 5.4, "HSE06": 5.53, "rev-vdW-DF2": 4.94}, {"member": "Sc", "note": "HSE06's value rests on elemental Sc, and a hybrid is poorly suited to a metal with partly filled d bands.", "r²SCAN": 1.19, "HSE06": 1.0, "rev-vdW-DF2": 1.07}, {"member": "Ti", "note": "HSE06's value rests on elemental Ti, and a hybrid is poorly suited to a metal with partly filled d bands. It has no larger supercell.", "r²SCAN": 0.14, "HSE06": -0.02, "rev-vdW-DF2": 0.12}, {"member": "V", "note": "The charge in mid-gap is +1 in r²SCAN, 0 in HSE06, +1 in rev-vdW-DF2. HSE06's value rests on elemental V, and a hybrid is poorly suited to a metal with partly filled d bands. The shift of VASP's values is 0.27 eV downwards.", "r²SCAN": 1.78, "HSE06": 1.69, "rev-vdW-DF2": 1.71}, {"member": "Cr", "note": "HSE06's value rests on elemental Cr, and a hybrid is poorly suited to a magnetic metal.", "r²SCAN": 3.56, "HSE06": 3.69, "rev-vdW-DF2": 3.59}, {"member": "Mn", "note": "The charge in mid-gap is 0 in r²SCAN, −1 in HSE06, 0 in rev-vdW-DF2. HSE06's value rests on elemental Mn, and a hybrid is poorly suited to a magnetic metal. It has no larger supercell.", "r²SCAN": 4.53, "HSE06": 4.41, "rev-vdW-DF2": 4.5}, {"member": "Fe", "note": "HSE06's value rests on elemental Fe, and a hybrid is poorly suited to a magnetic metal.", "r²SCAN": 5.36, "HSE06": 4.75, "rev-vdW-DF2": 5.71}, {"member": "Ni", "note": "HSE06's value rests on elemental Ni, and a hybrid is poorly suited to a magnetic metal. It has no larger supercell.", "r²SCAN": 7.23, "HSE06": 6.74, "rev-vdW-DF2": 7.54}, {"member": "Cu", "r²SCAN": 8.55, "HSE06": 8.27, "rev-vdW-DF2": 8.41}, {"member": "Zn", "r²SCAN": 6.34, "HSE06": 6.28, "rev-vdW-DF2": 6.17}, {"member": "Ga", "note": "In HSE06 and DD-RSH-CAM a state came from a start with a further trapped hole, which r²SCAN wasn't given. It was also given starting structures that our other runs suggested, which other members may have lacked.", "r²SCAN": 3.96, "HSE06": 3.92, "rev-vdW-DF2": 3.87}, {"member": "Ge", "note": "The shift of VASP's values is 0.20 eV downwards.", "r²SCAN": 4.0, "HSE06": 3.86, "rev-vdW-DF2": 3.99}, {"member": "As", "r²SCAN": 5.77, "HSE06": 5.56, "rev-vdW-DF2": 5.79}, {"member": "Sr", "r²SCAN": 6.91, "rev-vdW-DF2": 6.44}, {"member": "Y", "note": "HSE06's value rests on elemental Y, and a hybrid is poorly suited to a metal with partly filled d bands. It was also given starting structures that our other runs suggested, which other members may have lacked.", "r²SCAN": 2.91, "HSE06": 2.76, "rev-vdW-DF2": 2.72}, {"member": "Nb", "note": "HSE06's value rests on elemental Nb, and a hybrid is poorly suited to a metal with partly filled d bands.", "r²SCAN": 2.0, "HSE06": 1.89, "rev-vdW-DF2": 2.08}, {"member": "Mo", "note": "HSE06's value rests on elemental Mo, and a hybrid is poorly suited to a metal with partly filled d bands.", "r²SCAN": 5.08, "HSE06": 5.08, "rev-vdW-DF2": 5.08}, {"member": "Ru", "note": "HSE06's value rests on elemental Ru, and a hybrid is poorly suited to a metal with partly filled d bands.", "r²SCAN": 8.82, "HSE06": 8.43, "rev-vdW-DF2": 8.72}, {"member": "Rh", "note": "The charge in mid-gap is 0 in r²SCAN, −1 in HSE06, 0 in rev-vdW-DF2. HSE06's value rests on elemental Rh, and a hybrid is poorly suited to a metal with partly filled d bands.", "r²SCAN": 9.68, "HSE06": 9.32, "rev-vdW-DF2": 9.53}, {"member": "Pd", "note": "HSE06's value rests on elemental Pd, and a hybrid is poorly suited to a metal with partly filled d bands. It has no larger supercell.", "r²SCAN": 10.43, "HSE06": 10.3, "rev-vdW-DF2": 10.11}, {"member": "Ag", "r²SCAN": 11.26, "HSE06": 11.43, "rev-vdW-DF2": 10.83}, {"member": "Cd", "note": "The shift of VASP's values is 0.22 eV downwards.", "r²SCAN": 8.98, "HSE06": 9.02, "rev-vdW-DF2": 8.76}, {"member": "In", "note": "It was also given starting structures that our other runs suggested, which other members may have lacked.", "r²SCAN": 6.67, "HSE06": 6.7, "rev-vdW-DF2": 6.74}, {"member": "Sn", "r²SCAN": 6.22, "HSE06": 6.17, "rev-vdW-DF2": 6.15}, {"member": "Sb", "r²SCAN": 7.44, "rev-vdW-DF2": 7.49}, {"member": "Ba", "r²SCAN": 8.8, "HSE06": 8.89, "rev-vdW-DF2": 8.17}, {"member": "La", "note": "HSE06's value rests on elemental La, and a hybrid is poorly suited to a metal with partly filled d bands.", "r²SCAN": 4.39, "HSE06": 4.4, "rev-vdW-DF2": 4.16}, {"member": "Ce", "note": "HSE06's value rests on elemental Ce, and a hybrid is poorly suited to a metal with partly filled d bands.", "r²SCAN": 2.5, "HSE06": 2.01, "rev-vdW-DF2": 2.5}, {"member": "Gd", "note": "The shift of VASP's values is 0.29 eV upwards. The 4f electrons of Gd are held in the core, in the metal too, which may move all these values alike by some tenths of an eV. Its 4f electrons are held in the core.", "r²SCAN": 3.53, "HSE06": 3.58, "rev-vdW-DF2": 3.43}, {"member": "Er", "note": "The shift of VASP's values is 0.41 eV upwards. The 4f electrons of Er are held in the core, in the metal too, which may move all these values alike by some tenths of an eV. Its 4f electrons are held in the core. It was also given starting structures that our other runs suggested, which other members may have lacked.", "r²SCAN": 2.95, "HSE06": 2.89, "rev-vdW-DF2": 2.94}, {"member": "Hf", "note": "HSE06's value rests on elemental Hf, and a hybrid is poorly suited to a metal with partly filled d bands. The shift of VASP's values is 0.23 eV upwards.", "r²SCAN": 0.78, "HSE06": 0.78, "rev-vdW-DF2": 0.98}, {"member": "Ta", "note": "HSE06's value rests on elemental Ta, and a hybrid is poorly suited to a metal with partly filled d bands.", "r²SCAN": 1.56, "HSE06": 1.54, "rev-vdW-DF2": 1.73}, {"member": "W", "note": "HSE06's value rests on elemental W, and a hybrid is poorly suited to a metal with partly filled d bands. The shift of VASP's values is 0.47 eV downwards.", "r²SCAN": 4.71, "HSE06": 4.88, "rev-vdW-DF2": 4.71}, {"member": "Re", "note": "HSE06's value rests on elemental Re, and a hybrid is poorly suited to a metal with partly filled d bands. The shift of VASP's values is 0.47 eV downwards.", "r²SCAN": 7.2, "HSE06": 7.2, "rev-vdW-DF2": 7.33}, {"member": "Ir", "note": "HSE06's value rests on elemental Ir, and a hybrid is poorly suited to a metal with partly filled d bands. The shift of VASP's values is 0.23 eV downwards.", "r²SCAN": 10.13, "HSE06": 9.94, "rev-vdW-DF2": 10.0}, {"member": "Pt", "note": "HSE06's value rests on elemental Pt, and a hybrid is poorly suited to a metal with partly filled d bands.", "r²SCAN": 11.02, "HSE06": 10.85, "rev-vdW-DF2": 10.67}, {"member": "Au", "r²SCAN": 11.79, "HSE06": 11.95, "rev-vdW-DF2": 11.24}, {"member": "Pb", "r²SCAN": 9.46, "rev-vdW-DF2": 9.29}, {"member": "Bi", "r²SCAN": 9.53, "HSE06": 9.61, "rev-vdW-DF2": 8.97}], "agreement": {"margin": 0.1, "all methods": {"on_each_member's_sign": {"agree": 47, "disagree": 0, "too_close_to_tell": 1}, "on_each_pair's_order": {"agree": 1082, "disagree": 17, "too_close_to_tell": 29}}, "rev-vdW-DF2 against r²SCAN": {"on_each_member's_sign": {"agree": 48, "disagree": 0}, "on_each_pair's_order": {"agree": 1095, "disagree": 6, "too_close_to_tell": 27}, "mean_difference": -0.154, "mean_absolute_difference_as_percent_of_the_mean_size": 3.8, "mean_absolute_difference_in_changes_between_members_as_percent_of_their_mean_size": 7.4}, "HSE06 against r²SCAN": {"on_each_member's_sign": {"agree": 43, "disagree": 0, "too_close_to_tell": 1}, "on_each_pair's_order": {"agree": 921, "disagree": 6, "too_close_to_tell": 19}, "mean_difference": -0.0745, "mean_absolute_difference_as_percent_of_the_mean_size": 2.7, "mean_absolute_difference_in_changes_between_members_as_percent_of_their_mean_size": 5.4}}}, {"quantity": "its charge with the Fermi level in mid-gap", "methods_and_checks": ["Each member is one guest atom in a supercell at one k-point, corrected for the cell's size, and usually by a larger cell in r²SCAN, which in narrow gaps has four. With VASP its structures were searched for in PBEsol and relaxed in r²SCAN, with rVV10 where that is named. The hybrids HSE06 and DD-RSH-CAM, in our DFT code, start mainly from those and from each other's, and r²SCAN's levels are set against HSE06's band edges, so the three aren't independent. Spin–orbit coupling is left out. Where an element has several sites, members may be on different ones. A value that isn't settled is left out, and the members' own records have further doubts. On 104 measured levels r²SCAN was 14% of the gap off on average, which passed our mark. It missed on 3d metals on a site and in Ge. On 105 measured levels HSE06 was 13% of the gap off on average, which passed our mark. It missed on 3d metals on a site, on interstitials and in Ge. On 98 measured levels DD-RSH-CAM was 16% of the gap off on average, which passed our mark. It missed on 3d metals on a site, on interstitials, in Ge, on single acceptors, on interstitial hydrogen and on 3d metals. The tests of the method as it's run here weren't blind: the calculation, and our rules for which values count, were refined after results on those cases had been seen, though nothing was fitted to them. In earlier blind tests against measurement, all three passed our mark on hydrogen and missed it on single donors, and r²SCAN passed it on 3d metals and missed it on single acceptors. In the tallies, a charge of 0 or two equal charges count as too close to tell."], "members": [{"member": "Li", "r²SCAN": -3.0, "HSE06": -3.0, "DD-RSH-CAM": -3.0}, {"member": "Be", "r²SCAN": -2.0, "HSE06": -2.0, "DD-RSH-CAM": -2.0}, {"member": "B", "note": "It was also given starting structures that our other runs suggested, which other members may have lacked.", "r²SCAN": -1.0, "HSE06": -1.0, "DD-RSH-CAM": -1.0}, {"member": "C", "r²SCAN": 0.0, "HSE06": 0.0, "DD-RSH-CAM": 0.0}, {"member": "Na", "note": "In DD-RSH-CAM a state came from a start with a further trapped hole, which r²SCAN wasn't given.", "r²SCAN": -3.0}, {"member": "Mg", "r²SCAN": -2.0, "HSE06": -2.0, "DD-RSH-CAM": -2.0}, {"member": "Al", "note": "In DD-RSH-CAM a state came from a start with a further trapped hole, which r²SCAN wasn't given. It was also given starting structures that our other runs suggested, which other members may have lacked.", "r²SCAN": -1.0, "HSE06": -1.0, "DD-RSH-CAM": -1.0}, {"member": "P", "note": "It was also given starting structures that our other runs suggested, which other members may have lacked.", "r²SCAN": 1.0, "HSE06": 1.0, "DD-RSH-CAM": 1.0}, {"member": "K", "r²SCAN": -3.0, "HSE06": -3.0, "DD-RSH-CAM": -1.0}, {"member": "Ca", "r²SCAN": -2.0, "HSE06": -2.0}, {"member": "Sc", "r²SCAN": -1.0, "HSE06": -1.0, "DD-RSH-CAM": -1.0}, {"member": "Ti", "note": "It has no larger supercell.", "r²SCAN": 0.0, "HSE06": 0.0, "DD-RSH-CAM": 0.0}, {"member": "V", "r²SCAN": 1.0, "HSE06": 0.0, "DD-RSH-CAM": 0.0}, {"member": "Cr", "r²SCAN": 0.0, "HSE06": 0.0, "DD-RSH-CAM": 0.0}, {"member": "Mn", "note": "It has no larger supercell.", "r²SCAN": 0.0, "HSE06": -1.0, "DD-RSH-CAM": -1.0}, {"member": "Fe", "r²SCAN": -1.0, "HSE06": -1.0}, {"member": "Ni", "note": "It has no larger supercell.", "r²SCAN": -1.0, "HSE06": -1.0, "DD-RSH-CAM": -1.0}, {"member": "Cu", "r²SCAN": -2.0, "HSE06": -2.0, "DD-RSH-CAM": -2.0}, {"member": "Zn", "r²SCAN": -2.0, "HSE06": -2.0, "DD-RSH-CAM": -2.0}, {"member": "Ga", "note": "In HSE06 and DD-RSH-CAM a state came from a start with a further trapped hole, which r²SCAN wasn't given. It was also given starting structures that our other runs suggested, which other members may have lacked.", "r²SCAN": -1.0, "HSE06": -1.0, "DD-RSH-CAM": -1.0}, {"member": "Ge", "r²SCAN": 0.0, "HSE06": 0.0, "DD-RSH-CAM": 0.0}, {"member": "As", "r²SCAN": 1.0, "HSE06": 1.0, "DD-RSH-CAM": 1.0}, {"member": "Sr", "r²SCAN": -2.0}, {"member": "Y", "note": "It was also given starting structures that our other runs suggested, which other members may have lacked.", "r²SCAN": -1.0, "HSE06": -1.0, "DD-RSH-CAM": -1.0}, {"member": "Nb", "r²SCAN": 1.0, "HSE06": 1.0, "DD-RSH-CAM": 1.0}, {"member": "Mo", "r²SCAN": 1.0, "HSE06": 1.0, "DD-RSH-CAM": 1.0}, {"member": "Ru", "r²SCAN": 0.0, "HSE06": 0.0, "DD-RSH-CAM": 0.0}, {"member": "Rh", "r²SCAN": 0.0, "HSE06": -1.0, "DD-RSH-CAM": -1.0}, {"member": "Pd", "note": "It has no larger supercell.", "r²SCAN": -1.0, "HSE06": -1.0, "DD-RSH-CAM": -1.0}, {"member": "Ag", "r²SCAN": -2.0, "HSE06": -2.0, "DD-RSH-CAM": -2.0}, {"member": "Cd", "r²SCAN": -2.0, "HSE06": -2.0, "DD-RSH-CAM": -2.0}, {"member": "In", "note": "It was also given starting structures that our other runs suggested, which other members may have lacked.", "r²SCAN": -1.0, "HSE06": -1.0, "DD-RSH-CAM": -1.0}, {"member": "Sn", "r²SCAN": 0.0, "HSE06": 0.0, "DD-RSH-CAM": 0.0}, {"member": "Sb", "r²SCAN": 1.0, "DD-RSH-CAM": 1.0}, {"member": "Ba", "r²SCAN": -2.0, "HSE06": -2.0, "DD-RSH-CAM": 0.0}, {"member": "La", "r²SCAN": -1.0, "HSE06": -1.0, "DD-RSH-CAM": -1.0}, {"member": "Ce", "r²SCAN": 0.0, "HSE06": 0.0, "DD-RSH-CAM": 0.0}, {"member": "Gd", "note": "Its 4f electrons are held in the core.", "r²SCAN": -1.0, "HSE06": -1.0, "DD-RSH-CAM": -1.0}, {"member": "Er", "note": "Its 4f electrons are held in the core. It was also given starting structures that our other runs suggested, which other members may have lacked.", "r²SCAN": -1.0, "HSE06": -1.0, "DD-RSH-CAM": -1.0}, {"member": "Hf", "r²SCAN": 0.0, "HSE06": 0.0, "DD-RSH-CAM": 0.0}, {"member": "Ta", "r²SCAN": 1.0, "HSE06": 1.0, "DD-RSH-CAM": 1.0}, {"member": "W", "r²SCAN": 2.0, "HSE06": 2.0, "DD-RSH-CAM": 2.0}, {"member": "Re", "r²SCAN": 1.0, "HSE06": 1.0, "DD-RSH-CAM": 1.0}, {"member": "Ir", "r²SCAN": 0.0, "HSE06": 0.0, "DD-RSH-CAM": 0.0}, {"member": "Pt", "r²SCAN": -1.0, "HSE06": -1.0, "DD-RSH-CAM": -1.0}, {"member": "Au", "r²SCAN": -1.0, "HSE06": -1.0, "DD-RSH-CAM": -1.0}, {"member": "Pb", "r²SCAN": 0.0, "DD-RSH-CAM": 0.0}, {"member": "Bi", "r²SCAN": -1.0, "HSE06": -1.0, "DD-RSH-CAM": -1.0}], "agreement": {"all methods": {"on_each_member's_sign": {"agree": 32, "disagree": 0, "too_close_to_tell": 14}, "on_each_pair's_order": {"agree": 714, "disagree": 22, "too_close_to_tell": 295}}, "HSE06 against r²SCAN": {"on_each_member's_sign": {"agree": 32, "disagree": 0, "too_close_to_tell": 12}, "on_each_pair's_order": {"agree": 697, "disagree": 0, "too_close_to_tell": 249}, "mean_difference": -0.0682, "mean_absolute_difference_as_percent_of_the_mean_size": 6.5, "mean_absolute_difference_in_changes_between_members_as_percent_of_their_mean_size": 10.0}, "DD-RSH-CAM against r²SCAN": {"on_each_member's_sign": {"agree": 30, "disagree": 0, "too_close_to_tell": 14}, "on_each_pair's_order": {"agree": 652, "disagree": 22, "too_close_to_tell": 272}, "mean_difference": 0.0227, "mean_absolute_difference_as_percent_of_the_mean_size": 15.9, "mean_absolute_difference_in_changes_between_members_as_percent_of_their_mean_size": 23.5}}}, {"quantity": "the distance from the guest to its nearest atom at that charge, in Å", "methods_and_checks": ["It is VASP's, in the first supercell, after a search in PBEsol, and wasn't checked against measurement. Each functional relaxes from the last one's structure, and stops once it's predicted to gain under 8 meV more (16 in r²SCAN, after its first step), so distances may be a few hundredths of an Å off its own minimum, or still the last one's."], "members": [{"member": "Li", "r²SCAN": 1.78}, {"member": "Be", "r²SCAN": 1.63}, {"member": "B", "note": "It was also given starting structures that our other runs suggested, which other members may have lacked.", "r²SCAN": 1.49}, {"member": "C", "r²SCAN": 1.41}, {"member": "Na", "note": "In DD-RSH-CAM a state came from a start with a further trapped hole, which r²SCAN wasn't given.", "r²SCAN": 1.96}, {"member": "Mg", "r²SCAN": 1.84}, {"member": "Al", "note": "In DD-RSH-CAM a state came from a start with a further trapped hole, which r²SCAN wasn't given. It was also given starting structures that our other runs suggested, which other members may have lacked.", "r²SCAN": 1.72}, {"member": "P", "note": "It was also given starting structures that our other runs suggested, which other members may have lacked.", "r²SCAN": 1.54}, {"member": "K", "r²SCAN": 2.2}, {"member": "Ca", "r²SCAN": 2.04}, {"member": "Sc", "r²SCAN": 1.89}, {"member": "Ti", "note": "It has no larger supercell.", "r²SCAN": 1.79}, {"member": "V", "r²SCAN": 1.7}, {"member": "Cr", "r²SCAN": 1.74}, {"member": "Mn", "note": "It has no larger supercell.", "r²SCAN": 1.75}, {"member": "Fe", "r²SCAN": 1.82}, {"member": "Ni", "note": "It has no larger supercell.", "r²SCAN": 1.79}, {"member": "Cu", "r²SCAN": 1.84}, {"member": "Zn", "r²SCAN": 1.86}, {"member": "Ga", "note": "In HSE06 and DD-RSH-CAM a state came from a start with a further trapped hole, which r²SCAN wasn't given. It was also given starting structures that our other runs suggested, which other members may have lacked.", "r²SCAN": 1.79}, {"member": "Ge", "r²SCAN": 1.74}, {"member": "As", "r²SCAN": 1.68}, {"member": "Sr", "r²SCAN": 2.16}, {"member": "Y", "note": "It was also given starting structures that our other runs suggested, which other members may have lacked.", "r²SCAN": 2.03}, {"member": "Nb", "r²SCAN": 1.82}, {"member": "Mo", "r²SCAN": 1.79}, {"member": "Ru", "r²SCAN": 1.83}, {"member": "Rh", "r²SCAN": 1.85}, {"member": "Pd", "note": "It has no larger supercell.", "r²SCAN": 1.9}, {"member": "Ag", "r²SCAN": 1.94}, {"member": "Cd", "r²SCAN": 1.97}, {"member": "In", "note": "It was also given starting structures that our other runs suggested, which other members may have lacked.", "r²SCAN": 1.93}, {"member": "Sn", "r²SCAN": 1.89}, {"member": "Sb", "r²SCAN": 1.84}, {"member": "Ba", "r²SCAN": 2.27}, {"member": "La", "r²SCAN": 2.13}, {"member": "Ce", "r²SCAN": 1.98}, {"member": "Gd", "note": "Its 4f electrons are held in the core.", "r²SCAN": 2.07}, {"member": "Er", "note": "Its 4f electrons are held in the core. It was also given starting structures that our other runs suggested, which other members may have lacked.", "r²SCAN": 2.02}, {"member": "Hf", "r²SCAN": 1.88}, {"member": "Ta", "r²SCAN": 1.82}, {"member": "W", "r²SCAN": 1.76}, {"member": "Re", "r²SCAN": 1.81}, {"member": "Ir", "r²SCAN": 1.86}, {"member": "Pt", "r²SCAN": 1.93}, {"member": "Au", "r²SCAN": 1.96}, {"member": "Pb", "r²SCAN": 1.91}, {"member": "Bi", "r²SCAN": 2.11}]}]}